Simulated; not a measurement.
{"formula": "SrMg5Ge2", "space_group": "Immm", "property": "orbital make-up of the electronic states", "method": {"name": "r²SCAN, with Löwdin's projections of the states", "program": "our DFT code", "known_error": "In our tests on 61 crystals, our DFT code and VASP agreed within 0.05 eV on a centre and 1 point on a share nine times in ten, but another choice of orbitals often changes a share by 10 to 60% of itself, and typically moves a centre by 0.1 eV, or by 0.3 for an early metal's d and 0.7 for a metal's p."}, "notes": ["Our DFT code projects the states on free atoms' orbitals, made orthogonal by Löwdin's method, and our own script averages over energy, so counts and shares are approximate.", "A shell's centre is the mean energy of the middle 80% of its filled states, over all its element's atoms, and its marks are the means around their 10% and 90% points. Its count includes its share of the bonds, so a formally empty shell has one too.", "Energies are from the Fermi level, and states are counted down to −17 eV. A shell may have gaps between its marks, so its centre is a mean and needn't be a level. Weight in a distant band can pull a mark far out, and the centre too.", "Densities of states are of both spins, and are converged to about 5%, except beside narrow peaks and in dips. Those at the Fermi level are averaged over about 0.1 eV, so beside a steep edge they take in its tail.", "The empty d shell of Sr is projected on for the shares, and not for the counts.", "The d shell of Sr is wide enough to take in part of the neighbours' states, so its weight at the Fermi level can be too high."], "caution": "Some of these results are doubtful; see the notes after them.", "values": {"filled_shells": {"Ge 4s": {"electrons_per_atom": 1.8, "centre_eV": -8.66, "lower_mark_eV": -9.6, "upper_mark_eV": -4.2}, "Ge 4p": {"electrons_per_atom": 4.5, "centre_eV": -2.59, "lower_mark_eV": -4.6, "upper_mark_eV": -0.9}}, "states_at_the_fermi_level_per_eV_per_atom": 0.28, "mean_states_per_eV_per_atom_in_ranges_from_the_fermi_level": {"−1.5 to 0 eV": 0.34, "−0.3 to 0 eV": 0.25, "0 to 0.3 eV": 0.22, "0 to 1.5 eV": 0.35}, "shares_at_the_fermi_level_percent": {"Ge 4p": 29, "Sr 4d": 18, "Ge 4s": 3, "the rest": 50}, "states_at_the_fermi_level_per_eV_per_atom_of_its_element": {"Sr 4d": 0.39, "Ge 4s": 0.036, "Ge 4p": 0.33}}, "structure": {"cell": {"a": 4.325, "b": 8.112, "c": 10.666}, "sites": [["Sr", "2a", 0, 0, 0], ["Mg", "2d", 0.5, 0, 0.5], ["Mg", "8l", 0, 0.1841, 0.3485], ["Ge", "4j", 0.5, 0, 0.242]], "relaxed_in": "r²SCAN", "starting_structure": "a calculated one from the Alexandria database"}, "ground_state": {"method": "r²SCAN", "program": "our DFT code", "energy_above_hull_meV_per_atom": 43, "magnetic_order": "none"}, "notes_on_the_results": {"notes": ["Within 1.5 eV of the Fermi level the density of states, per eV and atom and averaged over about 0.1 eV, is highest (0.52) at the upper end of that range. Within 1.5 eV of the Fermi level it is lowest (0.20) at +0.30 eV.", "The rest of the states lies in shells that aren't named, such as most elements' outer s, or in no orbital, as between the atoms. At the Fermi level it is so large that the named shells are a poor description. Most metals' empty p shells aren't projected on, so their neighbours' counts and shares take in part of that weight."]}, "run_times": {"this_property": ["Our DFT code, r²SCAN single point with density of states, 2 runs (8 atoms, 9×9×9 k-mesh, 17×17×17 k-mesh for the density of states): 35 to 38 s each on 16 vCPUs (AMD EPYC).", "Of these, the runs added for the analysis of the shells (methods run: r²SCAN) used 9.3 vCPU-minutes.", "Of these, the runs added for the analysis of the Fermi level (methods run: r²SCAN) used 10 vCPU-minutes.", "A calculation may also rest on runs that weren't added for it."]}}